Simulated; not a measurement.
{"formula": "KYbW2O8", "space_group": "C2/c", "property": "a calculation that gave no result", "of": "relaxed structure and ground state", "method": {"name": "B3LYP", "program": "dft", "in_general": "The crystal is relaxed with density functional theory in a plane-wave PAW code, using B3LYP, a hybrid functional that was fitted to molecules, with a fifth of exact exchange, with spin. DFT starts from a learned potential's guess (PET-MAD or PET-OMat) where that lies near the starting structure, and from the starting structure too where the guess goes far. A few collinear magnetic orders are tried wherever a moment survives, and the relaxation keeps the starting symmetry unless such an order lowers it. All this is at 0 K, for perfectly ordered crystals, without zero-point energy, spin–orbit coupling, a Hubbard U or long-range dispersion forces. Here r²SCAN relaxes each crystal first and searches its magnetic orders. B3LYP then relaxes it again on a coarser k-mesh, and its energy is corrected to the usual mesh by the change that r²SCAN shows between the two. In HSE06, where we tested it, that leaves an error of about 2 meV per atom in an insulator, and up to 20 in a metal. Where both functionals give a crystal no moments and a gap of over 0.15 eV, and r²SCAN shows that the coarser mesh displaces its structure, that is corrected in the same way."}, "notes": ["Its times may leave out other runs that it had begun."], "structure": {"relaxed_in": null, "starting_structure": "a calculated one from the Materials Project", "before_relaxation": {"space_group": "C2/c", "cell": {"a": 11.215, "b": 10.847, "c": 7.488, "beta": 131.01}, "sites": [["K", "4e", 0, 0.2136, 0.25], ["Yb", "4e", 0, 0.7749, 0.25], ["W", "8f", 0.1947, 0.4967, 0.7015], ["O", "8f", 0.01, 0.3902, 0.961], ["O", "8f", 0.1493, 0.1068, 0.7021], ["O", "8f", 0.1848, 0.4412, 0.4371], ["O", "8f", 0.1944, 0.1422, 0.1247]]}}, "notes_on_the_results": {"notes": ["The electrons did not reach self-consistency."]}, "run_times": {"this_calculation": ["The learned potential PET-MAD, first guess at the structure, which DFT may not use (24 atoms): 14 s on 4 vCPUs (AMD EPYC).", "r²SCAN single point, 3 runs (24 atoms): from 15 s (45 k-points, light settings) to 6.7 min (3×3×3 k-mesh, spin-polarised) on 4 vCPUs (AMD EPYC), summing to 9.2 min.", "r²SCAN single point, 16 runs (spin-polarised): from 29 s (24 atoms, 48 k-points, light settings) to 9.2 min (48 atoms, 24 k-points, light settings) on 16 vCPUs, summing to 45 min.", "r²SCAN single point, 3 runs (48 atoms, spin-polarised): from 16 min to 23 min (both of those: 75 k-points) on 32 vCPUs, summing to 61 min.", "r²SCAN relaxation, 5 runs (24 atoms, spin-polarised): from 58 s (3×3×3 k-mesh, 2 steps) to 8.1 min (128 k-points, 6 steps) on 16 vCPUs, summing to 21 min.", "r²SCAN relaxation (48 atoms, 18 k-points, spin-polarised, 2 steps): 9.7 min on 32 vCPUs (Intel Xeon).", "r²SCAN relaxation, with its SCF unconverged (48 atoms, 18 k-points, spin-polarised): 5.0 min on 16 vCPUs (Intel Xeon).", "r²SCAN single point, with its SCF unconverged (48 atoms, 64 k-points, spin-polarised): 10 min on 16 vCPUs (Intel Xeon).", "B3LYP single point, with its SCF unconverged, 2 runs (48 atoms, 4 k-points, spin-polarised): 3.3 to 12 min each on 16 vCPUs.", "B3LYP single point (24 atoms, 2×2×2 k-mesh, spin-polarised): 3.2 min on 16 vCPUs (AMD EPYC).", "Together these used 65 vCPU-hours."]}}